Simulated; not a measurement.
{"formula": "SrMg2Sb0.476As1.524", "space_group": "P-3m1", "property": "random alloy", "of": {"alloy": "SrMg2(Sb1-xAsx)2", "x": 0.762}, "method": {"name": "r²SCAN+rVV10 on a special quasirandom cell of 105 atoms, at 0 K and without the entropy of mixing; the gap is HSE06's without spin–orbit coupling, self-consistent on one k-point, plus what a dense mesh adds in the end members, and with degenerate band edges averaged", "program": "The DFT code, and icet 4.0 for the arrangement", "known_error": "In our tests on 150 semiconductors to which it gave 1 to 4 eV, HSE06 missed the measured gap by 0.3 eV on average, and was up to about 1 eV too narrow in ionic ones; in 15 alloys, mostly of tetrahedral semiconductors, its bowing was 0.2 eV off on average."}, "notes": ["A point with no name holds a band edge of an end member, and in the alloy may lie on a valley's slope.", "The distances are means over each shared site's 4 nearest atoms.", "Coordinates of k are in the reciprocal axes of the conventional cell."], "values": {"band_gap_eV": 1.78, "band_gap_with_spin_orbit_eV": 1.65, "gap_type": "indirect", "valence_top_at": "Γ", "conduction_bottom_at": "M", "least_direct_gap_eV": 2.26, "gaps_to_the_conduction_edge_at_other_points_eV": {"near k = (0, 0.42, 0.38)": 2.01}, "bowing_at_this_x_eV": 0.34, "bowing_with_spin_orbit_eV": 0.4, "end_members_gaps_in_this_structure_eV": {"SrMg2Sb2": 1.5, "SrMg2As2": 1.95}, "mixing_energy_meV_per_atom": 14.0, "interaction_parameter_eV_per_shared_site": 0.193, "formation_energy_eV_per_atom": -1.092, "density_g_per_cm3": 3.94, "volume_Å3_per_atom": 26.0, "volume_above_vegards_law_percent": 0.1, "mean_nearest_neighbour_distances_Å": {"Mg–Sb": 2.82, "Mg–As": 2.69}}, "structure": {"cell": {"a": 4.474, "c": 7.501}, "sites": [["Sr", "1a", 0, 0, 0], ["Mg", "2d", "1/3", "2/3", 0.3717], [{"Sb": 0.238, "As": 0.762}, "2d", "1/3", "2/3", 0.7389]], "relaxed_in": "r²SCAN+rVV10", "starting_structure": "one between the relaxed SrMg2Sb2 and SrMg2As2, both begun in the structure of SrMg2Sb2, which is a measured one from the Crystallography Open Database"}, "ground_state": {"method": "r²SCAN+rVV10", "program": "dft", "energy_above_hull_meV_per_atom": 14}, "notes_on_the_results": {"notes": ["The gap with spin–orbit coupling is HSE06's, less the 0.13 eV that the coupling takes from r²SCAN+rVV10's gap in this cell.", "The structure is the supercell's average, in SrMg2Sb2's symmetry, and the atoms lie up to 0.16 Å from its sites. A learned potential took the relaxation's first steps, and DFT finished it.", "The formation energy is relative to fcc Sr (ferromagnetic in r²SCAN+rVV10, unlike the real metal; the moments lower that metal by about 8 meV per Sr atom), hcp Mg, rhombohedral Sb and grey As."]}, "run_times": {"this_property": ["r²SCAN+rVV10 single point, 3 runs (5 atoms): from 4 s (75 k-points) to 10 s (288 k-points) on 4 vCPUs (Intel Xeon), summing to 19 s.", "r²SCAN+rVV10 relaxation (5 atoms, 75 k-points, 4 steps): 11 s on 4 vCPUs (Intel Xeon Platinum 8259CL).", "r²SCAN+rVV10 single point with band energies, 2 runs (5 atoms, 75 k-points): 6 s (bands at 22 k-points) and 10 s (bands at 68 k-points) on 4 vCPUs (Intel Xeon Platinum 8488C).", "r²SCAN+rVV10+SOC single point with band energies, 2 runs (5 atoms, 75 k-points): 3 s (with a search for the band edges over many further k-points) and 9 s (bands at 10 k-points) on 16 vCPUs (AMD EPYC).", "The learned potential PET-MAD, first guess at the structure, which DFT may not use (5 atoms): 13 s on 4 vCPUs (AMD EPYC).", "r²SCAN+rVV10 single point, 4 runs (5 atoms): from 6 s (75 k-points, spin-polarised) to 13 s (168 k-points) on 4 vCPUs (AMD EPYC), summing to 38 s.", "r²SCAN+rVV10 relaxation (5 atoms, 75 k-points, 5 steps): 8 s on 4 vCPUs (AMD EPYC).", "r²SCAN+rVV10 relaxation (105 atoms, 2×2×2 k-mesh, 5 steps): 2.8 min on 16 vCPUs (AMD EPYC).", "r²SCAN+rVV10 single point with band energies, 4 runs (5 atoms): from 5 s (21 k-points, bands at 5 k-points) to 7 s (75 k-points, bands at 25 k-points) on 4 vCPUs (AMD EPYC), summing to 25 s.", "r²SCAN+rVV10 single point with band energies (105 atoms, 1 k-point, bands at 7 k-points): 2.4 min on 16 vCPUs (Intel Xeon).", "The learned potential PET-MAD, relaxations of the shaken end members, with the choice of their supercell (105 atoms): 57 s on 4 vCPUs (AMD EPYC).", "HSE06 single point with band energies, 4 runs (5 atoms, bands at 5 k-points): from 11 s (75 k-points) to 18 s (21 k-points) on 16 vCPUs (AMD EPYC), summing to 58 s.", "icet and the learned potential PET-MAD, search for a special quasirandom structure, and its relaxation to start DFT from (105 atoms): 44 s on 4 vCPUs (AMD EPYC).", "r²SCAN+rVV10+SOC single point with band energies, 2 runs (5 atoms, 21 k-points, bands at 5 k-points): 8 to 9 s each on 4 vCPUs (AMD EPYC).", "r²SCAN+rVV10+SOC single point with band energies (105 atoms, 1 k-point, bands at 2 k-points): 2.8 min on 16 vCPUs (AMD EPYC).", "HSE06 single point with unfolded bands (105 atoms, 1 k-point, bands at 3 k-points): 57 min on 32 vCPUs (AMD EPYC).", "Together these used 33 vCPU-hours.", "Of these, the runs added for a random alloy's supercell (methods run: r²SCAN+rVV10, a learned potential, HSE06, r²SCAN+rVV10+SOC) used 33 vCPU-hours.", "A calculation may also rest on runs that weren't added for it.", "Its runs, timed or not, include those on its pure end members."]}}